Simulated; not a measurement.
{"formula": "RhPt3B2", "space_group": "Pm", "property": "relaxed structure and formation energy", "method": {"name": "r²SCAN", "program": "our DFT code", "known_error": "On alloys and other crystals with few anions or none in our tests, it missed measured formation enthalpies by 0.05 eV per atom and volumes by 1.5% on average. Its competing phases and elements may have used any of our builds. Put on one zero, their energies agreed within 0.13 meV per atom in nine of ten, but about one magnetic run in fifty ended in another state."}, "notes": ["DFT took every step of the relaxation. No distortion of lower symmetry was looked for, except any that an order of spins or orbitals brings, so the crystal may be unstable against one.", "The values with spin–orbit coupling rest on a further run, with no atom moved. All the others leave it out. In our tests on six compounds, our DFT code and VASP differed by 0.01 eV per atom on average in the coupling's effect on the formation energy.", "The hull is built from a list of measured and predicted phases of these elements, in the same method. Most of those were relaxed by a learned potential and then loosely by DFT, which in a few left the potential's cell as it was.", "In our tests the cohesive energies of 22 transition metals missed by 0.4 eV per atom on average, and a compound carries its elements' errors in proportion.", "The states at the Fermi level are averaged over about 0.1 eV.", "A label such as Pt1 counts that element's sites, in the structure's order.", "The formation energy is relative to fcc Rh, fcc Pt and α-rhombohedral B.", "Our list of phases has no other structure of this formula, so none was compared."], "caution": "Some of these results are doubtful; see the notes after them.", "values": {"formation_energy_eV_per_atom": -0.307, "energy_above_hull_meV_per_atom": 24, "cohesive_energy_eV_per_atom": 6.12, "band_gap_eV": 0.0, "states_at_fermi_level_per_eV_per_atom": 0.3, "unenhanced_sommerfeld_coefficient_mJ_per_K2_per_mol_of_atoms": 0.71, "density_g_per_cm3": 15.4, "volume_Å3_per_atom": 12.75, "magnetic_order": "none", "formation_energy_with_spin_orbit_eV_per_atom": -0.276, "band_gap_with_spin_orbit_eV": 0.0, "states_at_fermi_level_with_spin_orbit_per_eV_per_atom": 0.31, "dimensions_of_bonding": 3, "is_polar": true, "nearest_neighbours_Å": {"Rh–B": 2.1, "Pt–B": 2.13}, "neighbours": {"Rh": "3 B at 2.10 Å and 6 Pt at 2.78 to 2.86 Å", "Pt1": "3 B (1 at 2.15 and 2 at 2.18 Å), 2 Rh at 2.78 and 2.79 Å and 4 Pt (2 at 2.85 and 2 at 2.87 Å)", "Pt2": "3 B (2 at 2.13 and 1 at 2.15 Å), 2 Pt at 2.78 and 2.81 Å and 4 Rh (2 at 2.85 and 2 at 2.86 Å)", "Pt3": "3 B (1 at 2.15 and 2 at 2.16 Å) and 6 Pt at 2.78 to 2.87 Å", "B1": "1 Rh at 2.10 Å and 5 Pt (2 at 2.13, 1 at 2.15 and 2 at 2.16 Å) [BRhPt₅ octahedron, angles 82 to 99°]", "B2": "2 Rh at 2.10 Å and 4 Pt (2 at 2.15 and 2 at 2.18 Å) [BRh₂Pt₄ octahedron, angles 81 to 101°]"}, "shortest_distances_of_other_pairs_Å": {"Rh–Rh": 3.25}, "lowest_mixture_of_other_formulas": [{"formula": "Rh3Pt5B4", "space_group": "Pm", "share_of_atoms": 0.667, "formation_energy_eV_per_atom": -0.354, "structure_is_from": "our own calculations"}, {"formula": "Pt2B", "space_group": "Pnnm", "share_of_atoms": 0.333, "formation_energy_eV_per_atom": -0.285, "structure_is_by_analogy": true}], "energy_above_that_mixture_meV_per_atom": 24}, "structure": {"cell": {"a": 4.7, "b": 3.253, "c": 5.006, "beta": 90.7}, "sites": [["Rh", "1a", 0, 0, 0], ["Pt", "1a", 0.2603, 0, 0.5011], ["Pt", "1b", 0.4991, 0.5, 0.011], ["Pt", "1b", 0.7633, 0.5, 0.5106], ["B", "1a", 0.6269, 0, 0.7638], ["B", "1b", 0.1179, 0.5, 0.2433]], "relaxed_in": "r²SCAN", "before_relaxation": {"source": "a calculated one from the Open Quantum Materials Database", "space_group": "Pm", "cell": {"a": 4.854, "b": 3.255, "c": 4.947, "beta": 90.56}, "sites": [["Rh", "1a", 0, 0, 0], ["Pt", "1a", 0.275, 0, 0.5032], ["Pt", "1b", 0.4989, 0.5, 0.0062], ["Pt", "1b", 0.7785, 0.5, 0.5038], ["B", "1a", 0.639, 0, 0.7585], ["B", "1b", 0.1306, 0.5, 0.2448]]}}, "notes_on_the_results": {"notes": ["Started from a learned potential's guess instead, DFT relaxes the crystal into another form, which isn't clearly lower.", "The relaxed crystal is itself among the listed phases, one from OQMD.", "No lower state came from starting with parallel or opposed spins."]}, "run_times": {"relaxation_and_ground_state": ["The learned potential PET-MAD, first guess at the structure, which DFT may not use (6 atoms): 16 s on 4 vCPUs (AMD EPYC).", "Our DFT code, r²SCAN single point, 18 runs (6 atoms): from 10 s (420 k-points, light settings) to 31 s (1,120 k-points) on 4 vCPUs (AMD EPYC), summing to 4.7 min.", "Our DFT code, r²SCAN single point, 8 runs (12 atoms, spin-polarised, light settings): from 11 s (216 k-points) to 15 s (210 k-points) on 16 vCPUs (AMD EPYC), summing to 99 s.", "Our DFT code, r²SCAN relaxation, 4 runs (6 atoms): from 11 s (480 k-points, 6 steps) to 18 s (1,120 k-points, 7 steps) on 16 vCPUs (AMD EPYC), summing to 55 s.", "Our DFT code, r²SCAN relaxation (6 atoms, 180 k-points, 6 steps): 17 s on 4 vCPUs (AMD EPYC).", "Our DFT code, r²SCAN single point with band energies (6 atoms, 560 k-points, bands at 707 k-points): 13 s on 16 vCPUs (AMD EPYC).", "Our DFT code, r²SCAN single point with density of states (6 atoms, 216 k-points, 1,728-point k-mesh for the density of states): 9 s on 16 vCPUs (AMD EPYC).", "Our DFT code, r²SCAN+SOC single point with density of states (6 atoms, 216 k-points, 1,728-point k-mesh for the density of states): 24 s on 16 vCPUs (AMD EPYC).", "Together these used 74 vCPU-minutes."]}}